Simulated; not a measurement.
{"formula": "LuRh3", "space_group": "Pm-3m", "property": "band gap", "method": {"name": "HSE06, without phonons or spin–orbit coupling", "program": "dft", "known_error": "In our tests HSE06 closed several narrow gaps, of up to 0.3 eV, and an optical one of 0.75 eV. A zero can also be false where the real crystal has a lower symmetry."}, "caution": "The crystal's structure or ground state is in some doubt; see the notes after the results.", "structure": {"cell": {"a": 3.973}, "sites": [["Lu", "1a", 0, 0, 0], ["Rh", "3c", 0, 0.5, 0.5]], "relaxed_in": "r²SCAN", "starting_structure": "a calculated one from the Materials Project"}, "values": {"band_gap_eV": 0.0}, "ground_state": {"method": "r²SCAN", "program": "dft", "energy_above_hull_meV_per_atom": 14, "band_gap_eV": 0.0, "magnetic_order": "none"}, "notes_on_the_results": {"notes": ["The remaining notes are on the crystal's structure and ground state.", "Another structure of this formula, one built by analogy with a form of YRh₃, in space group P6_3/mmc, lies 13 meV per atom below the crystal."]}, "run_times": {"this_property": ["HSE06 single point with band energies (4 atoms, 256 k-points, bands at 3 k-points): 10 s on 16 vCPUs (Intel Xeon)."]}}